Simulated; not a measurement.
{"formula": "LiSr3SbO6", "space_group": "R-3c", "property": "phonon spectrum", "method": {"name": "harmonic phonons by finite displacements in r²SCAN", "program": "The DFT code for the forces and phonopy 4.13 for the interpolation, with our own scripts for the force constants and sums", "known_error": "In our tests of r²SCAN on insulators without moments, the highest optical frequency at Γ, without any longitudinal shift, was typically 1.3% from the measured one (91 crystals) and the entropy at 298 K 1.2% (62), with nine in ten within about 6 and 4%, but one soft polar mode was 30% too low."}, "notes": ["The force constants are from frozen waves at 4 distinct wavevectors, on a superlattice that is at least 13 Å across.", "The LO–TO splitting is from Born charges and ε∞ found by perturbation theory with r²SCAN.", "The optical frequencies at Γ are without the shift of the longitudinal modes.", "The sums over the modes are given whether or not the crystal survives to each temperature, and leave out anharmonicity and thermal expansion.", "An instability between the calculated wavevectors could be missed, as could a weak one to a uniform strain.", "The Debye temperature is that of a Debye spectrum with the same mean frequency, and can lie far from the usual one, which rests on the sound waves.", "The dispersion's lines are in the reciprocal axes of the conventional cell, and run from Γ up to the wave that doubles the primitive cell. A point with * is interpolated, which is least sure for the lowest branches, and can make a real mode imaginary. At ζ = 0 the longitudinal modes have their shift for that direction.", "Wavevectors q are in the reciprocal axes of the conventional cell.", "The values leave out spin–orbit coupling.", "The remaining notes are on the crystal's structure and ground state.", "The gap in r²SCAN is typically 20 to 30% too narrow, by our tests."], "structure": {"cell": {"a": 9.785, "c": 11.204}, "sites": [["Li", "6a", 0, 0, 0.25], ["Sr", "18e", 0.3517, 0, 0.25], ["Sb", "6b", 0, 0, 0], ["O", "36f", 0.0236, 0.1757, 0.3953]], "relaxed_in": "r²SCAN", "starting_structure": "a calculated one from the Materials Project"}, "values": {"has_imaginary_modes": false, "highest_frequency_cm-1": 680, "optical_frequencies_at_gamma_cm-1": [101, 101, 109, 111, 111, 117, 121, 126, 126, 133, 141, 141, 149, 149, 158, 158, 159, 170, 171, 171, 173, 173, 183, 192, 194, 194, 199, 199, 204, 235, 245, 253, 253, 264, 264, 291, 303, 327, 327, 365, 365, 380, 380, 403, 404, 404, 407, 407, 413, 424, 442, 540, 540, 569, 569, 573, 588, 588, 598, 598, 603, 672, 672], "highest_longitudinal_frequency_at_gamma_cm-1": 678, "frequencies_at_zone_boundary_cm-1": {"q = (0, 1/2, 1)": [55, 76, 94, 95, 102, 104, 106, 106, 115, 116, 116, 122, 122, 126, 139, 151, 151, 156, 161, 164, 166, 170, 172, 179, 181, 183, 188, 192, 195, 196, 203, 206, 239, 241, 258, 261, 264, 284, 289, 321, 324, 333, 348, 367, 378, 388, 388, 392, 404, 416, 432, 441, 446, 447, 512, 529, 571, 576, 583, 588, 592, 602, 633, 659, 676, 677], "q = (1/2, 0, 1/2)": [76, 76, 85, 85, 103, 103, 106, 106, 114, 114, 124, 124, 132, 132, 138, 138, 146, 146, 161, 161, 167, 167, 177, 177, 179, 179, 195, 195, 201, 201, 209, 209, 220, 220, 273, 273, 287, 287, 306, 306, 314, 314, 368, 368, 386, 386, 396, 396, 411, 411, 428, 428, 440, 440, 542, 542, 556, 556, 588, 588, 594, 594, 646, 646, 675, 675], "q = (0, 0, 3/2)": [88, 88, 88, 88, 93, 93, 119, 119, 119, 119, 130, 130, 130, 130, 142, 142, 158, 158, 158, 158, 159, 159, 170, 170, 179, 179, 179, 179, 202, 202, 213, 213, 213, 213, 270, 270, 299, 299, 308, 308, 308, 308, 358, 358, 358, 358, 413, 413, 420, 420, 420, 420, 449, 449, 533, 533, 533, 533, 608, 608, 623, 623, 623, 623, 679, 679]}, "dispersion_cm-1": {"(ζ, 0, 0)": {"ζ = 0": [0, 0, 0, 101, 101, 109, 111, 111, 117, 121, 126, 133, 139, 141, 141, 149, 152, 158, 158, 159, 170, 171, 171, 173, 173, 183, 192, 194, 195, 199, 204, 235, 245, 246, 253, 253, 265, 267, 291, 303, 327, 344, 365, 380, 380, 391, 403, 404, 407, 407, 413, 424, 442, 460, 540, 540, 569, 571, 573, 588, 588, 598, 603, 671, 672, 678], "ζ = 3/4*": [64, 79, 87, 91, 96, 101, 107, 111, 117, 121, 122, 125, 131, 133, 139, 144, 144, 149, 155, 161, 162, 168, 169, 177, 178, 183, 185, 192, 194, 199, 203, 215, 242, 243, 252, 264, 274, 274, 295, 322, 327, 331, 357, 359, 373, 377, 394, 400, 404, 419, 427, 441, 443, 449, 515, 523, 564, 568, 587, 590, 599, 615, 633, 651, 677, 678], "ζ = 3/2": [55, 76, 94, 95, 102, 104, 106, 106, 115, 116, 116, 122, 122, 126, 139, 151, 151, 156, 161, 164, 166, 170, 172, 179, 181, 183, 188, 192, 195, 196, 203, 206, 239, 241, 258, 261, 264, 284, 289, 321, 324, 333, 348, 367, 378, 388, 388, 392, 404, 416, 432, 441, 446, 447, 512, 529, 571, 576, 583, 588, 592, 602, 633, 659, 676, 677]}, "(ζ, ζ, 0)": {"ζ = 0": [0, 0, 0, 101, 101, 109, 111, 111, 117, 121, 126, 133, 139, 141, 141, 149, 152, 158, 158, 159, 170, 171, 171, 173, 173, 183, 192, 194, 195, 199, 204, 235, 245, 246, 253, 253, 265, 267, 291, 303, 327, 344, 365, 380, 380, 391, 403, 404, 407, 407, 413, 424, 442, 460, 540, 540, 569, 571, 573, 588, 588, 598, 603, 671, 672, 678], "ζ = 1/3*": [52, 72, 88, 98, 102, 105, 109, 110, 113, 119, 124, 125, 128, 131, 139, 139, 152, 154, 157, 161, 162, 169, 173, 178, 180, 183, 186, 187, 195, 196, 206, 225, 238, 240, 256, 261, 270, 281, 282, 314, 326, 335, 358, 368, 379, 385, 388, 399, 404, 415, 425, 439, 446, 449, 518, 533, 570, 572, 586, 586, 593, 599, 626, 663, 675, 676], "ζ = 1/2": [55, 76, 94, 95, 102, 104, 106, 106, 115, 116, 116, 122, 122, 126, 139, 151, 151, 156, 161, 164, 166, 170, 172, 179, 181, 183, 188, 192, 195, 196, 203, 206, 239, 241, 258, 261, 264, 284, 289, 321, 324, 333, 348, 367, 378, 388, 388, 392, 404, 416, 432, 441, 446, 447, 512, 529, 571, 576, 583, 588, 592, 602, 633, 659, 676, 677]}, "(0, 0, ζ)": {"ζ = 0": [0, 0, 0, 101, 101, 110, 111, 111, 117, 121, 126, 126, 133, 141, 141, 149, 149, 158, 158, 159, 170, 171, 171, 173, 173, 183, 192, 194, 194, 199, 199, 204, 243, 253, 253, 265, 265, 291, 303, 327, 327, 365, 365, 380, 380, 386, 403, 404, 404, 407, 407, 413, 424, 451, 540, 540, 569, 569, 588, 588, 598, 598, 603, 671, 672, 672], "ζ = 3/4*": [63, 63, 91, 91, 98, 99, 102, 102, 118, 118, 122, 129, 133, 135, 135, 139, 139, 149, 149, 157, 162, 175, 175, 179, 179, 190, 193, 200, 201, 201, 202, 202, 228, 228, 254, 262, 287, 287, 301, 319, 319, 352, 352, 357, 383, 383, 391, 391, 404, 416, 431, 431, 444, 445, 523, 523, 571, 571, 580, 580, 592, 629, 629, 649, 676, 678], "ζ = 3/2": [88, 88, 88, 88, 93, 93, 119, 119, 119, 119, 130, 130, 130, 130, 142, 142, 158, 158, 158, 158, 159, 159, 170, 170, 179, 179, 179, 179, 202, 202, 213, 213, 213, 213, 270, 270, 299, 299, 308, 308, 308, 308, 358, 358, 358, 358, 413, 413, 420, 420, 420, 420, 449, 449, 533, 533, 533, 533, 608, 608, 623, 623, 623, 623, 679, 679]}}, "density_of_states": {"bin_width_cm-1": 40, "percent_of_modes": [0, 3, 12, 14, 15, 6, 5, 6, 3, 7, 8, 3, 0, 4, 6, 3, 5]}, "mean_frequency_cm-1": 295, "mean_frequency_by_element_cm-1": {"Li": 259, "Sr": 147, "Sb": 246, "O": 383}, "debye_temperature_of_the_mean_frequency_K": 566, "widest_gap_cm-1": 52, "branch_groups": [{"branches": 54, "range_cm-1": [0, 460], "kinetic_energy_percent": {"O": 46, "Sr": 33, "Li": 11, "Sb": 10}}, {"branches": 12, "range_cm-1": [512, 680], "kinetic_energy_percent": {"O": 94}}], "zero_point_energy_meV_per_atom": 54.9, "vibrational_free_energy_meV_per_atom": {"50 K": 55, "100 K": 53, "200 K": 41, "298 K": 21, "600 K": -79, "1000 K": -269}, "vibrational_entropy_J_per_K_mol_atoms": {"50 K": 1.6, "100 K": 6.4, "200 K": 15.9, "298 K": 23.5, "600 K": 39.1, "1000 K": 51.4}, "isochoric_heat_capacity_J_per_K_mol_atoms": {"50 K": 3.9, "100 K": 10.2, "200 K": 17.2, "298 K": 20.5, "600 K": 23.6, "1000 K": 24.4}, "isochoric_specific_heat_at_298_K_J_per_g_K": 0.463, "mean_on_site_force_constant_N_per_m": {"Li": 33, "Sr": 130, "Sb": 617, "O": 167}, "rms_displacement_along_one_axis_at_298_K_Å": {"Li": 0.182, "Sr": 0.078, "Sb": 0.059, "O": 0.097}, "rms_displacement_along_one_axis_at_0_K_Å": {"Li": 0.109, "Sr": 0.039, "Sb": 0.029, "O": 0.061}, "rms_displacement_by_axis_at_298_K_Å": {"Li": {"c": 0.124, "perpendicular to c": 0.205}, "Sr": {"c": 0.077, "perpendicular to c": 0.078}, "Sb": {"c": 0.059, "perpendicular to c": 0.059}, "O": {"c": 0.1, "perpendicular to c": 0.096}}}, "ground_state": {"method": "r²SCAN", "program": "dft", "energy_above_hull_meV_per_atom": 0, "magnetic_order": "none"}, "notes_on_the_results": {"notes": ["The zone's boundary is listed only where a wave doubles the cell. The softest mode there has 49% of its kinetic energy on Sr and 49% on O. O moves furthest."]}, "run_times": {"this_property": ["r²SCAN single point, 15 runs (22 atoms, 32 k-points): 13 to 23 s each on 4 vCPUs (AMD EPYC), summing to 5.3 min.", "r²SCAN single point, 42 runs (44 atoms, 16 k-points): 11 to 28 s each on 16 vCPUs (AMD EPYC), summing to 11 min.", "r²SCAN DFPT permittivity and Born charges with their ground state (22 atoms, 32 k-points, further k-points of its own for the field's response): 13 s on 16 vCPUs (AMD EPYC).", "phonopy, phonon spectrum and thermal properties from given force constants (22 atoms): 6 s on 4 vCPUs (Intel Xeon).", "phonopy, phonon density of states from given force constants (22 atoms): 2 s on 4 vCPUs (Intel Xeon).", "phonopy, phonon dispersion from given force constants (22 atoms): 2 s on 4 vCPUs (Intel Xeon).", "Together these used 3.5 vCPU-hours."]}}